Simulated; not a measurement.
{"formula": "Fe3O4", "space_group": "Imma", "property": "the elastic constants, and the bulk, shear and Young's moduli", "method": {"name": "small strains, starting from the crystal as relaxed in PBE+U (U = 3.5 eV on Fe)", "program": "our DFT code", "run_in": "PBE+U", "as_run": ["Our DFT code strained the relaxed crystal, in PBE+U."], "in_general": "The cell is strained slightly along each independent direction, its atoms are relaxed, and the elastic constants are read from the stresses, in the ground state's own method and magnetic order. The moduli are Hill's means for a dense polycrystal at 0 K. They say how a perfect crystal gives at first, and nothing of when it yields or breaks. Our DFT code, VASP or ABINIT gives the forces and stresses, and our own scripts fit the constants to them. Outside our DFT code they also relax the atoms, and they correct VASP's stress for its cutoff."}, "notes": ["Our DFT code strained the relaxed crystal, in PBE+U."], "caution": "Some of these results are doubtful; see the notes after them.", "values": {"bulk_modulus_in_GPa": null, "shear_modulus_in_GPa": null, "Young's_modulus_in_GPa": null}, "structure": {"cell": {"a": 5.974, "b": 6.04, "c": 8.592}, "sites": [["Fe", "4a", 0, 0, 0], ["Fe", "4c", 0.25, 0.25, 0.25], ["Fe", "4e", 0, 0.25, 0.6313], ["O", "8h", 0, 0.0041, 0.2383], ["O", "8i", 0.2362, 0.25, 0.9979]], "relaxed_in": "PBE+U (U = 3.5 eV on Fe)", "starting_structure": "a measured one from the Crystallography Open Database"}, "notes_on_the_results": {"notes": ["Stiffness: no reliable result. A strained cell lies 0.4 meV per atom lower than it would if its stress were linear in the strain, so the stresses give no reliable elastic constants. That can happen where a strain lets an open shell's orbitals or spins settle into another state, or where the crystal is near an instability.", "A linear fit to the stresses all the same gives, in GPa, C₁₁ = 260, C₁₂ = 106, C₁₃ = 133, C₂₂ = 270, C₂₃ = 128, C₃₃ = 231, C₄₄ = 52.6, C₅₅ = 63.4, C₆₆ = 9.6 (atoms relaxed under strains of about 1%, x along a and y in the plane of a and b). Hill's mean of those gives a bulk modulus of 166 GPa and a shear modulus of 40.3 GPa. These numbers may be far off, and don't count as results."]}, "run_times": {"this_calculation": ["Our DFT code, PBE+U relaxation in a fixed cell for the elastic constants, 7 runs (14 atoms, 7×7×7 k-mesh, spin-polarised): from 11 s (1 step) to 3.5 min (10 steps) on 16 vCPUs, summing to 18 min.", "Our DFT code, PBE+U single point for the elastic constants (14 atoms, 7×7×7 k-mesh, spin-polarised): 69 s on 4 vCPUs (Intel Xeon).", "Together these used 4.9 vCPU-hours."]}}